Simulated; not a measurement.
{"formula": "YSc3Mg2", "space_group": "P4/mmm", "property": "Bader charges", "method": {"name": "r²SCAN, with Bader's analysis of the density", "program": "our DFT code", "known_error": "In our tests on over 100 crystals, our DFT code's and VASP's mean charges of an element differed by 0.01 e in the median, and by about 0.3 e at most, in perchlorates, where our DFT code's match a calculation with all the electrons."}, "notes": ["Sites are numbered by element in the order of the structure's list, and are given only where an element's atoms differ by 0.05 e or more.", "A Bader charge is not an oxidation state: in a salt it's usually smaller, and in an alloy it also counts how the atoms share the space.", "Our own script averages the atoms' charges, and gives any maximum of the density on a bond between two like atoms of a non-metal or metalloid to those atoms.", "Electrons between the atoms, as in an electride, count as an atom's unless the density has a maximum there."], "caution": "Some of these results are doubtful; see the notes after them.", "values": {"mean_charges_e": {"Y": null, "Sc": 0.49, "Mg": -0.89}, "charges_of_unlike_sites_e": {"Sc1": 0.9, "Sc2": 0.28}, "mean_basin_volumes_Å3": {"Y": 25.7, "Sc": 22.4, "Mg": 28.2}, "electrons_outside_the_atoms_per_formula_unit": null}, "structure": {"cell": {"a": 3.54, "c": 12.115}, "sites": [["Y", "1a", 0, 0, 0], ["Sc", "1d", 0.5, 0.5, 0.5], ["Sc", "2h", 0.5, 0.5, 0.1935], ["Mg", "2g", 0, 0, 0.3481]], "relaxed_in": "r²SCAN", "starting_structure": "a calculated one from the Alexandria database"}, "ground_state": {"method": "r²SCAN", "program": "our DFT code", "energy_above_hull_meV_per_atom": 56, "magnetic_order": "antiferromagnetic"}, "notes_on_the_results": {"notes": ["The density has maxima away from the nuclei, whose 0.27 electrons per formula unit belong to no atom.", "Some are so faint that a small change of the density could remove them. Y has +0.60 e with them and about +0.46 without, so its charge is not settled.", "The remaining notes are on the crystal's structure and ground state.", "DFT often gives a metal weak moments that the real one lacks, so this one's may not be real.", "In its magnetic order, a distortion strains the crystal by up to 0.6%, which is averaged out in the structure that is given."]}, "run_times": {"this_property": ["Our DFT code, r²SCAN single point with Bader charges (12 atoms, 300 k-points, spin-polarised): 39 s on 16 vCPUs (AMD EPYC)."]}}